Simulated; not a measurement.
{"material": "amorphous As₃₅Te₆₅", "family": "selector and phase-change alloys", "design": {"base": "Te", "second": "As", "second_percent": 35, "third": null, "third_percent": 0, "fourth": null, "fourth_percent": 0}, "nominal_atomic_percent": {"As": 35.0, "Te": 65.0}, "method": "One cell of this glass. A learned potential (a NEP) made a melt of about 99 atoms at 1400 K. The DFT code then cooled it on r²SCAN+rVV10's own forces, from 1200 to 300 K at 14 K/ps under 0.3 GPa, at Γ, with large-core PAW datasets, a cutoff of 300 eV, a smearing of 0.15 eV, steps of 12 fs and a loose convergence of the electrons. It then relaxed the atoms and the volume at 0 K, with its usual datasets. One cell's values scatter about the glass's. The load was chosen to bring six trial glasses near their measured densities when a learned potential cooled them. So fast a quench leaves more disorder than a real glass has, and the composition may really crystallise or unmix. The DFT code calculated the cells in r²SCAN+rVV10 at Γ, without spin. A cell counts as relaxed if no force is over 0.15 eV/Å. A learned potential proposes how the ions follow a strain or a field, and directions in which it slides are pinned. That can leave one cell's modulus a fifth too high. The moduli are Voigt's averages, an upper bound. Neighbours are counted within 0.4 Å of the sum of their covalent radii but not across four-membered rings, and their means are over the atoms. The mean bond length averages each kind of bond's median. The formation energy is from the elements' crystals, in the same build and at the same cutoff but on their own k-meshes, with no correction. The electrons' responses are plain r²SCAN's. ε∞ and the Born charges are by perturbation theory, on a shifted 2×2×2 mesh. The spectrum is the DFT code's, of independent electrons on a 2×2×2 mesh, with the empty bands raised by HSE06's shift. Tauc's line is fitted where α is 100,000 to 400,000 per cm. The index is at 1550 nm, from that spectrum alone. The index leaves out the defects' absorption, below the Tauc gap or under 0.25 eV in r²SCAN. From that cut up to the foot of the range of Tauc's fit, or to 0.2 eV above the cut if that is higher, ε₂ is capped by a curve of Tauc's form, (1 − cut/E)², which is scaled to meet the spectrum there, so that ε₂ falls to zero with no step. That shape is a choice. The cut, and the share of ε₂ that the cap keeps, are the whole glass's. A nearly gapless cell's index can be a fifth from the others'. In plain r²SCAN this cell's gap is 0.87 eV at Γ, but 0.68 eV on the spectrum's mesh, so a gap at Γ overstates its band gap.", "check_against_measurements": "None of these values has been checked against measurements.", "atoms_in_the_cell": {"As": 34, "Te": 63}, "density_g_per_cm3": 5.262, "youngs_modulus_gpa": null, "mean_coordination": 2.392, "mean_bond_length_angstrom": 2.657, "formation_energy_ev_per_atom": 0.113, "static_dielectric_constant": 20.893, "refractive_index": 3.877, "tauc_gap_ev": 0.88, "bulk_modulus_gpa": null, "shear_modulus_gpa": null, "electronic_dielectric_constant": 13.822, "hse06_gap_between_levels_at_gamma_ev": 1.229, "failures": [], "structure_relaxed_by_dft": {"cubic_cell_side_angstrom": 14.949, "positions_angstrom": {"As": [[6.549, 1.518, 10.397], [14.336, 12.004, 10.887], [2.093, 14.434, 11.569], [4.689, 2.686, 11.524], [6.955, 6.189, 2.208], [6.321, 5.377, 10.668], [12.627, 14.534, 9.901], [10.407, 13.848, 4.754], [7.652, 3.566, 9.542], [12.088, 12.775, 11.575], [6.552, 3.54, 7.332], [5.413, 7.722, 3.423], [3.504, 10.75, 4.06], [0.12, 9.682, 5.921], [7.482, 4.624, 14.349], [3.997, 0.612, 12.752], [3.051, 12.902, 2.938], [10.79, 11.139, 10.216], [11.803, 0.707, 1.641], [14.145, 7.042, 9.404], [2.677, 7.23, 6.379], [7.044, 10.383, 12.207], [12.712, 2.477, 8.177], [0.882, 7.651, 4.723], [3.062, 7.478, 10.725], [6.911, 13.923, 3.642], [12.367, 5.579, 10.537], [5.679, 2.988, 13.813], [2.164, 11.087, 6.11], [11.515, 9.207, 11.625], [11.002, 1.453, 9.723], [3.566, 9.383, 7.202], [11.781, 13.173, 8.038], [14.76, 3.265, 2.074]], "Te": [[5.803, 10.231, 9.898], [13.627, 3.24, 10.516], [11.281, 2.84, 4.487], [14.015, 11.106, 3.953], [14.931, 0.663, 8.354], [6.466, 0.03, 1.23], [3.534, 4.509, 14.133], [9.052, 0.082, 8.428], [9.635, 1.991, 2.407], [0.983, 5.853, 10.909], [4.562, 5.904, 5.107], [6.54, 6.96, 13.59], [8.86, 12.217, 11.715], [10.621, 11.361, 5.598], [12.628, 14.643, 6.031], [12.478, 8.327, 3.839], [10.646, 6.026, 0.024], [13.982, 0.841, 13.409], [4.519, 1.968, 7.902], [2.959, 1.724, 4.095], [14.884, 5.069, 0.179], [8.074, 1.643, 6.276], [13.753, 11.396, 8.374], [6.955, 11.438, 2.732], [1.861, 9.254, 9.205], [0.743, 2.28, 6.199], [10.715, 10.103, 13.943], [11.243, 13.183, 2.36], [2.347, 1.992, 14.37], [8.94, 5.916, 3.876], [7.909, 8.21, 0.76], [9.695, 8.654, 4.051], [9.288, 3.83, 12.597], [4.551, 6.181, 8.888], [0.742, 13.537, 4.042], [6.766, 3.465, 3.929], [8.067, 12.282, 0.364], [1.8, 9.225, 2.656], [2.84, 13.763, 9.115], [11.844, 6.951, 6.42], [8.167, 11.546, 6.921], [1.916, 4.197, 3.352], [12.544, 4.124, 14.076], [0.037, 14.514, 0.741], [12.949, 4.671, 3.361], [14.51, 11.948, 14.712], [12.355, 8.192, 0.106], [14.358, 5.928, 6.974], [2.494, 3.85, 7.727], [2.197, 11.196, 14.61], [6.996, 9.148, 6.255], [8.25, 1.259, 12.43], [8.094, 7.328, 10.345], [10.9, 4.912, 8.493], [8.511, 7.207, 7.636], [3.721, 7.643, 1.407], [5.747, 12.176, 13.638], [5.499, 12.909, 9.265], [14.107, 9.634, 11.971], [2.852, 11.929, 12.033], [5.023, 2.284, 2.131], [4.582, 13.832, 4.895], [11.335, 0.186, 14.08]]}}, "notes_on_the_results": {"why_null": "Values of youngs_modulus_gpa, bulk_modulus_gpa and shear_modulus_gpa that aren't known to be sound are left out."}, "run_times": ["melt and quench on a learned NEP in LAMMPS, and an anneal on PET-MAD-S 1.6, of which only 4 hot melts are used here, 6 runs (97 to 102 atoms): 1,235 to 1,303 s each on 4 vCPUs (AMD EPYC).", "r²SCAN+rVV10 dynamics in the DFT code, for one of a quench's four stages, 16 runs (97 to 102 atoms): 158 to 215 s each on one H100.", "r²SCAN+rVV10 relaxation, 4 runs (97 to 102 atoms): 115 to 638 s each on 8 vCPUs (AMD EPYC, Intel Xeon).", "r²SCAN optical spectrum and HSE06 levels in the DFT code, 4 runs (97 to 102 atoms): 138 to 212 s each on 16 vCPUs (AMD EPYC, Intel Xeon).", "r²SCAN+rVV10 elastic constants in the DFT code, with the ions' moves proposed by the learned potential PET-MAD-S 1.6, 4 runs (97 to 102 atoms): 270 to 950 s each on 16 vCPUs (AMD EPYC, Intel Xeon).", "r²SCAN response to a field in the DFT code, 4 runs (97 to 102 atoms): 24 to 45 s each on one H100.", "r²SCAN+rVV10 force constants in the DFT code, along moves proposed by the learned potential PET-MAD-S 1.6, 4 runs (97 to 102 atoms): 157 to 196 s each on 16 vCPUs (AMD EPYC)."]}